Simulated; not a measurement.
{"formula": "TaPd9Ga2", "space_group": "P4/mmm", "property": "relaxed structure and formation energy", "method": {"name": "r²SCAN", "program": "dft", "known_error": "On alloys and other crystals with few anions or none in our tests, it missed measured formation enthalpies by 0.05 eV per atom and volumes by 1.5% on average. Its competing phases and elements may have used any of our builds. Put on one zero, their energies agreed within 0.13 meV per atom in nine of ten, but about one magnetic run in fifty ended in another state."}, "notes": ["A learned potential took the relaxation's first steps, and DFT finished it. No distortion of lower symmetry was looked for, except any that an order of spins or orbitals brings, so the crystal may be unstable against one.", "The values with spin–orbit coupling rest on a further run, with no atom moved. All the others leave it out.", "The hull is built from a list of measured and predicted phases of these elements, in the same method. Most of those were relaxed by a learned potential and then loosely by DFT, which in a few left the potential's cell as it was.", "In our tests the cohesive energies of 22 transition metals missed by 0.4 eV per atom on average, and a compound carries its elements' errors in proportion.", "The states at the Fermi level are averaged over about 0.1 eV.", "A label such as Pd1 counts that element's sites, in the structure's order.", "The formation energy is relative to bcc Ta, fcc Pd (ferromagnetic in r²SCAN, unlike the real metal; the moments lower that metal by about 10 meV per Pd atom) and α-Ga.", "Our list of phases has no other structure of this formula, so none was compared."], "structure": {"cell": {"a": 3.908, "c": 11.68}, "sites": [["Ta", "1a", 0, 0, 0], ["Pd", "1c", 0.5, 0.5, 0], ["Pd", "2e", 0, 0.5, 0.5], ["Pd", "2h", 0.5, 0.5, 0.3324], ["Pd", "4i", 0, 0.5, 0.1644], ["Ga", "2g", 0, 0, 0.3419]], "relaxed_in": "r²SCAN", "before_relaxation": {"source": "a calculated one from the Alexandria database", "space_group": "P4/mmm", "cell": {"a": 3.943, "c": 11.792}, "sites": [["Ta", "1a", 0, 0, 0], ["Pd", "1c", 0.5, 0.5, 0], ["Pd", "2e", 0, 0.5, 0.5], ["Pd", "2h", 0.5, 0.5, 0.3324], ["Pd", "4i", 0, 0.5, 0.1642], ["Ga", "2g", 0, 0, 0.3407]]}}, "values": {"formation_energy_eV_per_atom": -0.514, "energy_above_hull_meV_per_atom": 10, "cohesive_energy_eV_per_atom": 4.73, "band_gap_eV": 0.0, "states_at_fermi_level_per_eV_per_atom": 0.37, "unenhanced_sommerfeld_coefficient_mJ_per_K2_per_mol_of_atoms": 0.87, "density_g_per_cm3": 11.9, "volume_Å3_per_atom": 14.86, "magnetic_order": "none", "formation_energy_with_spin_orbit_eV_per_atom": -0.512, "band_gap_with_spin_orbit_eV": 0.0, "states_at_fermi_level_with_spin_orbit_per_eV_per_atom": 0.37, "dimensions_of_bonding": 3, "is_polar": false, "nearest_neighbours_Å": {"Pd–Ga": 2.69, "Pd–Pd": 2.74, "Ta–Pd": 2.74}, "neighbours": {"Ta": "12 Pd (8 at 2.74 and 4 at 2.76 Å) [cuboctahedron]", "Pd1": "8 Pd at 2.74 Å and 4 Ta at 2.76 Å [cuboctahedron]", "Pd2": "4 Ga at 2.69 Å and 8 Pd (4 at 2.76 and 4 at 2.77 Å) [cuboctahedron]", "Pd3": "4 Ga at 2.77 Å and 8 Pd at 2.77 Å [cuboctahedron]", "Pd4": "2 Ta at 2.74 Å, 8 Pd (2 at 2.74, 4 at 2.76 and 2 at 2.77 Å) and 2 Ga at 2.85 Å [cuboctahedron]", "Ga": "12 Pd (4 at 2.69, 4 at 2.77 and 4 at 2.85 Å) [cuboctahedron]"}, "shortest_distances_of_other_pairs_Å": {"Ga–Ga": 3.69, "Ta–Ta": 3.91, "Ta–Ga": 3.99}, "lowest_mixture_of_other_formulas": [{"formula": "TaPd6Ga", "space_group": "P4/mmm", "share_of_atoms": 0.5, "formation_energy_eV_per_atom": -0.523, "structure_is_by_analogy": true}, {"formula": "Pd2Ga", "space_group": "Pnma", "share_of_atoms": 0.312, "formation_energy_eV_per_atom": -0.645, "structure_is_from": "the Materials Project"}, {"formula": "TaPd8", "space_group": "I4/mmm", "share_of_atoms": 0.188, "formation_energy_eV_per_atom": -0.328, "structure_is_from": "OQMD"}], "energy_above_that_mixture_meV_per_atom": 10}, "notes_on_the_results": {"notes": ["The relaxed crystal is itself among the listed phases, one from Alexandria.", "No lower state came from starting with parallel spins."]}, "run_times": {"relaxation_and_ground_state": ["The learned potential PET-MAD, first guess at the structure, which DFT may not use (12 atoms): 20 s on 4 vCPUs (Intel Xeon).", "r²SCAN single point, 3 runs (12 atoms): from 7 s (50 k-points, spin-polarised) to 19 s (243 k-points, spin-polarised, light settings) on 4 vCPUs, summing to 35 s.", "r²SCAN single point, 2 runs (12 atoms): 6 s (243 k-points, spin-polarised, light settings) and 7 s (486 k-points) on 16 vCPUs.", "r²SCAN relaxation (12 atoms, 196 k-points, 6 steps): 11 s on 16 vCPUs (AMD EPYC).", "r²SCAN single point with band energies (12 atoms, 256 k-points, bands at 126 k-points): 37 s on 4 vCPUs (Intel Xeon 6975P-C).", "r²SCAN single point with density of states (12 atoms, 128 k-points, 1,024-point k-mesh for the density of states): 33 s on 4 vCPUs (Intel Xeon).", "r²SCAN+SOC single point with density of states (12 atoms, 128 k-points, 1,024-point k-mesh for the density of states): 75 s on 4 vCPUs (AMD EPYC).", "Together these used 20 vCPU-minutes."]}}